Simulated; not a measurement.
{"formula": "CsOs2O6", "space_group": "Fd-3m", "property": "sound speeds, the Debye temperature, and rough estimates of the thermal conductivity", "method": {"name": "Christoffel's equation for sound, starting from the crystal as relaxed in LAK", "program": "VASP 6.6.1", "run_in": "LAK", "by_quantity": ["Debye temperature, longitudinal speed of sound, transverse speed of sound: LAK, from the elastic constants"], "in_general": "The elastic constants, from strained cells in the ground state's own method, give the speeds and the Debye temperature. Cahill's model gives the conductivity of a glass, and Slack's formula a rough one for the crystal, with no scattering calculated and the anharmonicity guessed from Poisson's ratio. In our test on 51 measured crystals, with r²SCAN's elastic constants, Slack's was typically off by a factor of 2.6, either way. The ground state's own program gives the stresses. Our own scripts fit the elastic constants to them, and apply the published formulas.", "caveats": ["The ground state's runs didn't search the filling of the open d or f shell, so a state of lower energy, perhaps with a gap, may have been missed."]}, "values": {"longitudinal_sound_speed_of_a_polycrystal_in_km/s": 5.79, "shear_sound_speed_of_a_polycrystal_in_km/s": 3.36, "Debye_mean_of_the_sound_speeds_in_km/s": 3.73, "highest_sound_speed_in_any_direction_in_km/s": 5.88, "lowest_sound_speed_in_any_direction_in_km/s": 3.19, "acoustic_impedance_of_a_polycrystal_in_MRayl": 43.7, "Debye_temperature_from_the_elastic_constants_in_K": 451, "least_lattice_thermal_conductivity_at_300_K_by_Cahill's_model_in_W/(m_K)": 1.0, "lattice_thermal_conductivity_at_300_K_by_Slack's_formula_in_W/(m_K)": null}, "structure": {"origin_choice": 2, "cell": {"a": 10.239}, "sites": [["Cs", "8a", 0.125, 0.125, 0.125], ["Os", "16d", 0.5, 0.5, 0.5], ["O", "48f", 0.4343, 0.125, 0.125]], "relaxed_in": "LAK", "starting_structure": "a calculated one from the Materials Project"}, "notes_on_the_results": {"notes": ["Sound, from the elastic constants by VASP's LAK: in a polycrystal 5.79 km/s lengthwise and 3.36 in shear, from a bulk modulus of 139 GPa, a shear modulus of 85.3 GPa and a density of 7.54 g/cm³. Its acoustic impedance is 43.7 MRayl.", "The three waves' speeds in km/s are 5.66, 3.48 and 3.48 along a. Over all directions they range from 3.19 to 5.88.", "Debye temperature: 451 K, from a mean speed of 3.73 km/s, which is over the single crystal's directions and weights the slowest waves most.", "Cahill's model gives 1.00 W/(m K) at 300 K for the conductivity that its lattice would have as a glass, which is roughly the least that it could have.", "In LAK it is a metal, whose electrons carry and scatter heat, so Slack's estimate is left out."]}, "run_times": {"this_calculation": ["The learned potential PET-OMat, finite-difference Hessian to precondition DFT's relaxation, 5 runs (18 atoms): 11 to 13 s each on 4 vCPUs (AMD EPYC), summing to 59 s.", "VASP, LAK relaxation in a fixed cell for the elastic constants, 5 runs (18 atoms, 8×8×8 k-mesh, spin-polarised): from 15 min (3 steps) to 2.0 h (6 steps) on 32 vCPUs (Intel Xeon), summing to 5.8 h.", "Together these used 184 vCPU-hours."]}}